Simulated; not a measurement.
{"formula": "Ti4RhPd3", "space_group": "P4/mmm", "property": "plasma frequency and Fermi velocity", "method": {"name": "r²SCAN", "program": "The DFT code and BoltzTraP2 26.3.1", "known_error": "In our tests on 28 metals, its plasma frequencies missed the measured ones by 13% in the median and were mostly too high, most of all in the magnets Fe and FeSn, at 1.7 and 2.6 times the measured."}, "notes": ["BoltzTraP2 interpolated the bands from 2760 irreducible k-points. The sums over the Fermi surface are at 300 K, without spin–orbit coupling. The plasma frequency is Drude's, unscreened. All electrons are taken to have one mean free path λ, which isn't calculated. Correlations that make electrons heavier are left out.", "These are the figures of the magnetic order that is given, and can change much with that order.", "The remaining notes are on the crystal's structure and ground state.", "r²SCAN can give a metal moments that are too large, or that the real one lacks, and can choose the wrong order."], "structure": {"cell": {"a": 2.859, "c": 14.962}, "sites": [["Ti", "2g", 0, 0, 0.1172], ["Ti", "2g", 0, 0, 0.3733], ["Rh", "1c", 0.5, 0.5, 0], ["Pd", "1d", 0.5, 0.5, 0.5], ["Pd", "2h", 0.5, 0.5, 0.2452]], "relaxed_in": "r²SCAN", "starting_structure": "a calculated one from the Alexandria database"}, "values": {"plasma_frequency_eV": 4.1, "rms_fermi_velocity_1e5_m_per_s": 3.4, "resistivity_times_mean_free_path_1e-16_ohm_m2": 10.6, "lowest_plasma_frequency_eV": 3.32, "highest_plasma_frequency_eV": 4.44, "resistivity_times_mean_free_path_along_best_axis_1e-16_ohm_m2": 8.98, "resistivity_times_mean_free_path_along_worst_axis_1e-16_ohm_m2": 16.8}, "ground_state": {"method": "r²SCAN", "program": "dft", "energy_above_hull_meV_per_atom": 31, "magnetic_order": "antiferromagnetic"}, "notes_on_the_results": {"notes": ["The plasma frequency is 4.44 eV in the ab plane and 3.32 along c, with a root mean square of 4.10. On their own k-mesh, these sums have 0.85 states per eV and atom at the Fermi level.", "The resistivity times λ is 8.98 × 10⁻¹⁶ Ω m² in the ab plane and 16.8 along c, with a harmonic mean of 10.6."]}, "run_times": {"this_property": ["r²SCAN single point with band energies, 14 runs (8 atoms, 864 k-points, spin-polarised): from 20 s (bands at 77 k-points) to 44 s (bands at 552 k-points) on 16 vCPUs (AMD EPYC), summing to 8.4 min.", "BoltzTraP2, band interpolation and Boltzmann transport, 5 runs (8 atoms, 20 bands): from 6 s (77 irreducible k-points) to 71 s (2,760 irreducible k-points) on 4 vCPUs (AMD EPYC), summing to 1.8 min.", "Together these used 2.4 vCPU-hours."]}}